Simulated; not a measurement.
{"formula": "FePS", "space_group": "P2_1/c", "property": "point defect", "of": {"defect": "O on S's site"}, "method": {"name": "HSE06 supercell at one k-point, with the atoms held where r²SCAN left them after a search in PBEsol, and corrected for its size", "program": "VASP 6.6.1, with our DFT code for the band gap and the permittivities, and pydefect 0.10.1 for the correction", "known_error": "This sort of defect wasn't checked systematically, but donors' levels deeper than 0.1 eV were 0.3 eV from measured ones on average, and anion vacancies' 0.5 eV."}, "notes": ["Charges from +4 to −2 were calculated, in a supercell of 72 atoms whose images lie 10.5 Å apart. There, at one mean-value k-point, away from Γ, VASP relaxed 24 defect structures with PBEsol, and then, with r²SCAN, the best at each charge that the defect held. A relaxation stops, often at its first step in the second functional, once it is predicted to gain under 4 meV more in the first or 8 meV in the second, and that gain is counted. One that runs out of steps may have up to 50 meV left. The size correction (after Kumagai and Oba) uses a static permittivity of 27 to 31 by axis.", "VASP then ran HSE06 on six of the defect's structures and on the perfect cell, with the atoms held. Those are the states that were stable in r²SCAN or might become so, and the hybrid hasn't tested any other charge. The valence-band top is the perfect cell's highest level, moved by r²SCAN's step from its k-point to the true top, and the gap of 1.2 eV is HSE06's by our DFT code.", "Each charge's spin was chosen at a k-point that splits degenerate levels, and in PBEsol unless another came close there, so a higher one may be the true one. An electron that might trap itself beside it wasn't sought. Only the nearest neighbours are listed, so longer bonds may be left out.", "HSE06 may make the gap of a non-magnetic compound of Fe far too wide, as it does pyrite's by over 1 eV, so levels may lie nearer one edge or both than is given."], "caution": "Some of these results are doubtful; see the notes after them.", "structure": {"cell": {"a": 5.5, "b": 5.489, "c": 5.544, "beta": 111.11}, "sites": [["Fe", "4e", 0.2235, 0.0008, 0.2075], ["P", "4e", 0.3524, 0.6264, 0.1266], ["S", "4e", 0.1596, 0.1255, 0.8162]], "relaxed_in": "r²SCAN", "starting_structure": "a calculated one from the Materials Project"}, "values": {"host_band_gap_eV": 1.2}, "ground_state": {"method": "r²SCAN", "program": "our DFT code", "energy_above_hull_meV_per_atom": 37, "magnetic_order": "none"}, "notes_on_the_results": {"notes": ["A charge of +3 isn't counted, since in r²SCAN the last carrier at +3 lies on the host, and is repelled by the defect.", "As the Fermi level rises through the gap, the defect's charge seems to go from +3 to +2, then +1, then −1. (+3/+2) isn't settled, and came out 0.44 eV above the valence-band top and 0.75 eV below the conduction-band bottom. (+2/+1) isn't settled: at a charge of +1, a further electron may well be held like the one before it, but this method can't show by how much. (+1/−1) isn't settled: at a charge of +1, a further electron may well be held like the one before it, but this method can't show by how much. The charge of −1 may not be stable at all, since the state at a charge of 0 may lie lower.", "Counting from the valence-band top, the study from r²SCAN's energies, in the same gap, has (+3/+2) at 0.26 eV; (+2/+1) at 0.60 eV; (+1/0) at 0.65 eV; (0/−1) at 0.86 eV. Not all of that study's levels are settled.", "At a charge of −1, with one unpaired electron, it has 1 P at 1.71 Å and 3 Fe at 2.24 to 2.31 Å, where S had 3 Fe at 2.19 Å and 1 P at 2.22 Å. At a charge of +2, with two unpaired electrons and 31% of the atoms' spin on six Fe, it has 1 P at 1.74 Å and 3 Fe at 2.04 to 2.40 Å, where S had 3 Fe at 2.19 Å and 1 P at 2.22 Å. At a charge of +3, with three unpaired electrons and 38% of the atoms' spin on seven Fe, it has 1 P at 1.74 Å and 3 Fe at 2.06 to 2.39 Å, where S had 3 Fe at 2.19 Å and 1 P at 2.22 Å.", "At a charge of +3, HSE06 leaves a force of 1.7 eV/Å, net of any in the perfect cell, on an atom, so that state might gain up to some tenths of an eV by relaxing. At a charge of −1 a carrier has a wide orbital, which in so small a cell gains up to 0.14 eV too much by exchange with itself, so it may be bound that much less.", "At a charge of +3, +2 and −1 the host's own atoms have taken moments in the hybrid, which the runs without spin lack. That can make it far too stable, so these levels and energies can't be trusted.", "These further numbers aren't settled. By HSE06's own states, at +3, +2, +1, 0, −1 and −2, (+2/−1) lies 0.10 eV below the conduction-band bottom, (+2/+1) lies 0.04 eV inside the conduction band and (+1/0) lies 2.66 eV inside the conduction band. A level so far inside a band says little of the defect, since one of its two states is then far from the lowest at its charge. The energy of so spread an electron depends on the cell. At its one k-point, the perfect crystal's lowest empty level lies 0.31 eV above the conduction-band bottom, and the electron gains up to 0.14 eV by exchange with itself.", "In r²SCAN another spin lay about as low at a charge of +3. The hybrid wasn't run with that spin, so such a charge may be more stable than it seems here.", "The remaining notes are on the crystal's structure and ground state.", "The crystal lies 37 meV per atom above another structure of this formula, one from our own calculations in space group P2_1/c too but with its atoms arranged differently.", "At its size, the gap in r²SCAN is typically 20 to 40% too narrow, by our tests, and can be under half the real one."]}, "run_times": {"this_property": ["Our DFT code, r²SCAN single point (12 atoms, 72 k-points): 7 s on 4 vCPUs (AMD EPYC).", "Our DFT code, HSE06 single point with band energies (12 atoms, 96 k-points, bands at 4 k-points): 2.2 min on 16 vCPUs (AMD EPYC).", "Our DFT code, r²SCAN single point with band energies (12 atoms, 144 k-points, bands at 4 k-points): 12 s on 4 vCPUs (AMD EPYC).", "Our DFT code, r²SCAN DFPT Γ-point phonons, permittivity and Born charges with their ground state (12 atoms, 150 k-points, further k-points of its own for the field's response): 37 s on 16 vCPUs (AMD EPYC).", "pydefect, finite-size charge corrections, 33 runs: 2 to 3 s each on 4 vCPUs (AMD EPYC), summing to 74 s.", "Its runs, timed or not, include those on the perfect crystal, and the semilocal search for the defect's structures."]}}